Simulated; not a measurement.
{"formula": "NaAc3Co2O9", "space_group": "P321", "property": "refractive index and optical absorption", "method": {"name": "r²SCAN+U by independent particles, moved to HSE06's gap, without excitons, local fields, phonons or spin–orbit coupling", "program": "dft", "known_error": "We have no test on magnets, and in our tests on 54 other crystals with direct gaps over 1.2 eV, it missed the refractive index measured below the gap by 3% on average."}, "notes": ["In a magnet one shift for all transitions is crude, and those within an ion's own shell, which colour many such crystals, are missing.", "Spin–orbit coupling, which is left out, narrows the band gap by an estimated 0.06 eV, and may move the onsets by as much.", "The onsets share the error of HSE06's gap. In our tests on 44 magnetic insulators of 3d metals, HSE06 missed the measured gap, mostly an edge of absorption, by 0.7 eV on average, and was usually too wide.", "The remaining notes are on the crystal's structure and ground state.", "In our tests on oxides, the gap in r²SCAN with a U missed measured ones by 0.5 eV on average, and was about as often too wide as too narrow.", "r²SCAN+U can choose the wrong magnetic order, or give one to a crystal that really has none.", "With a U, an order of the d orbitals can distort a crystal far more than it really does."], "caution": "Some of these results are doubtful; see the notes after them.", "structure": {"cell": {"a": 5.551, "c": 6.848}, "sites": [["Na", "1a", 0, 0, 0], ["Co", "2d", "1/3", "2/3", 0.3361], ["Ac", "1b", 0, 0, 0.5], ["Ac", "2d", "1/3", "2/3", 0.8331], ["O", "3f", 0.4941, 0, 0.5], ["O", "6g", 0.1756, 0.8175, 0.1844]], "relaxed_in": "r²SCAN+U (U = 2.3 eV on Co)", "starting_structure": "a calculated one from the Alexandria database"}, "values": {"refractive_index_at_long_wavelengths": 2.45, "electronic_permittivity": 6.0, "refractive_index_at_589_nm": 2.71, "refractive_index_at_589_nm_by_polarisation": {"across c": 2.72, "along c": 2.69}, "birefringence_at_long_wavelengths": 0.022, "birefringence_at_589_nm": 0.028, "abbe_number": null, "onset_of_direct_absorption_at_1_per_μm_eV": 2.65, "onset_above_band_gap_eV": 0.29, "onset_of_direct_absorption_at_10_per_μm_eV": 2.83, "direct_absorption_at_589_nm_per_μm": 0, "efficiency_of_an_ideal_solar_cell_0.5_μm_thick_by_direct_absorption_percent": 9.1}, "ground_state": {"method": "r²SCAN+U", "program": "dft", "energy_above_hull_meV_per_atom": 13, "magnetic_order": "antiferromagnetic"}, "notes_on_the_results": {"notes": ["Every transition is moved up by 1.01 eV, which makes the least direct gap 2.48 eV, as in HSE06. The band gap in HSE06 is 2.36 eV, and without phonons nothing is absorbed between the two.", "The transition across r²SCAN+U's least direct gap is forbidden or nearly so: its Kane energy 2|p|²/m is under 0.01 eV. The first transition at that point whose mean Kane energy is 1 eV or more lies 2.73 eV higher.", "The polarisations' onsets lie close together: their spread, from where one reaches 1 per μm to where all do, is 0.01 eV.", "Up to 9 eV, the mean ε₂, smoothed by 0.1 eV, has peaks of 8.1 at 3.1 eV, 5.6 at 3.9 eV, 3.2 at 5.8 eV and 2.7 at 6.7 eV.", "The mean index rises by 0.3802 from 656 to 486 nm, for an Abbe number of 4.5, which doesn't count, since the crystal absorbs at or near those wavelengths.", "Sunlight (AM1.5G) offers 8.1 mA/cm² above the band gap of 2.36 eV, of which a film 500 nm thick on a mirror, with no reflection at its front, absorbs 4.8 by direct transitions. With only the radiative loss of a perfect absorber with that gap, a film's efficiency would be 9.1%.", "The order of its spins splits polarisations that the given structure makes alike, so the spread of the onsets is unsure, and the birefringence may owe something to that order.", "The remaining notes are on the crystal's structure and ground state.", "The crystal's structure is within 0.1 Å of space group P-3m1.", "The crystal's relaxation began in space group P-3m1 with 15 atoms in the primitive cell, and didn't keep that symmetry."]}, "run_times": {"this_property": ["HSE06 single point with band energies (30 atoms, 9 k-points, bands at 1 k-point, spin-polarised): 38 s on 32 vCPUs (AMD EPYC).", "r²SCAN+U single point with independent-particle optics, 2 runs (30 atoms, 120 k-points, spin-polarised): 3.6 min (1 k-point for the optics, 130 empty bands) and 39 min (175 empty bands, k·p interpolation between the k-points) on 16 vCPUs.", "Together these used 12 vCPU-hours."]}}